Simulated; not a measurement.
{"subject": "Segregation of Cl in place of Co to the coincidence interface of B20 CoSi(001) with O-terminated α-quartz SiO2(0001)", "series": ["Guests in place of Co at the coincidence interface of B20 CoSi(001) with O-terminated α-quartz SiO2(0001), in which the guest changes", "Cl in place of Co at the interfaces of CoSi (B20), in which the other material or the faces that meet changes"], "method": "Plane-wave PAW r²SCAN, at a cutoff of 540 eV, with no spin–orbit coupling, zero-point energy or entropy. The periodic cell has 281 sites and one guest for every 1.54 nm² of the interface, 8.8 Å from its images. Its size is fixed, and its second interface, whose atoms are held, is 11.4 Å away across the CoSi. The learned potential PET-MAD proposed forms at the interface from 94 starts. r²SCAN relaxed 7 of those forms, mostly the likeliest to be lowest. The perfect crystal, in a cell of 128 sites, was searched likewise. Throughout, the perfect crystal included, the guest replaces one Co atom. It may prefer another sort of site, which isn't compared here. A guest beside a vacancy wasn't tried, and a large one may lie lower there. Nor was it tried on the sites of the SiO2 or inside that, where it may lie lower. Relaxations ran to 0.015 eV/Å, looser than the program's default, on 3 k-points with a Gaussian smearing of 0.25 eV. Each energy is a single point on 18 k-points, at a smearing of 0.15 eV, with a search for lower electronic states, extrapolated to no smearing. In those the program solves a few k-points and interpolates to the rest, which isn't its default, and the search's trials take a coarser mesh. The other cells' meshes are about as dense. The other methods are such single points on r²SCAN's lowest structures, scaled to their own volume of CoSi: PBEsol (510 eV, lengths × 1.0007) and RPBE (510 eV, lengths × 1.0174). Neighbours are an element's atoms up to 1.25 times as far as its nearest. A segregation energy is a form's energy less that of the guest's lowest form in the perfect crystal, so a negative one means that the interface binds it. The perfect crystal's lowest form was also relaxed in r²SCAN in a cell of 432 sites. That changes its lowest energy by -0.12 eV in r²SCAN, and the segregation energies count from there. PBEsol and RPBE take r²SCAN's change. Whether the guest would dissolve or precipitate isn't tested.", "known_errors": "In our tests on 6 cases at interfaces, twice the area moved the lowest segregation energy by 0.04 eV on average (8% of the mean size, and at most 0.11 eV), and the change in the work of separation by 0.07 eV on average (8% of the mean size, and at most 0.18 eV). Harder searches on other potentials found a form over 0.05 eV lower, in the bulk or at the interface, in none of 20 random cases, and on the faces in 4 of 20. None of those tests had a compound wire or SiO2. ", "lab_check": "Too few measurements could be compared to pass or fail our segregation energies at interfaces. Against the only one, a loosely measured enthalpy at Al's interface with Al₂O₃, r²SCAN bound the guest too weakly, by 57% of the measured size.", "clean_interface": {"method": "r²SCAN", "surface_cells_of_wire_and_partner": [8, 7], "angle_between_their_shortest_lattice_vectors_deg": 0.0, "wire_strain_percent": 0, "partner_principal_strains_percent": [2.9, 1.8], "wire_thickness_A": 11.4, "partner_thickness_A": 11.0, "wire_atoms_in_a_full_layer": 32, "wire_atoms_added_at_the_interface": 2, "wires_outer_layers": [{"atoms": 34, "spacing_from_the_partners_first_layer_A": 1.99}], "pairs_across_the_interface": {"Co-O": {"shortest_A": 1.89, "within_2.3_A": {"pairs_per_nm2": 2.6, "mean_A": 2.13}}, "Co-Si": {"shortest_A": 3.05}, "Si-O": {"shortest_A": 1.63, "within_2.12_A": {"pairs_per_nm2": 9.1, "mean_A": 1.69}}, "Si-Si": {"shortest_A": 2.9}}, "work_of_separation_J_m2": 4.88, "parted_face": "The faces keep the interface's own arrangement or number of atoms, so they aren't both perfect.", "work_of_adhesion_against_a_perfect_face_J_m2": 4.32, "work_of_parting_one_layer_within_the_wire_J_m2": 3.19, "bonds_that_the_partners_bare_face_formed_A": {"O-O": [1.45, 1.45, 1.46, 1.61]}, "partner": "Every layer of it has distorted, by 0.24 to 0.76 Å.", "doubts": ["Some of these results are doubtful; see the notes after them."], "found_by": "learned potentials' searches over translations and the number of the wire's formula units, with the lowest forms relaxed in r²SCAN. The orientation and termination were chosen, and the interface was kept sharp.", "antisites": "The clean interface already has Si on a site of the crystal's Co (0.2 Å from the plane) and Co on a site of the crystal's Si (1.7 Å from the plane). Sites here are named by their atoms in the clean cell. So a guest or vacancy in such an atom's place is really on the other sublattice, and its binding includes that antisite's removal, while the other element in its place restores the crystal's order.", "notes_on_the_results": {"doubts": ["It has an electronic state 2.21 eV a cell below the one in which it was relaxed."]}}, "doubts": ["Some of these results are doubtful; see the notes after them."], "in_the_perfect_crystal": [{"form": "in place of Co", "r²SCAN": {"site_without_the_guest": {"neighbours": "7 Si at a mean 2.35 Å and 6 Co at a mean 2.70 Å", "Voronoi_volume_A3": 10.5}, "guest_off_that_site_A": 0.72, "guest_to_neighbours_A": {"Si": [2.15, 2.29, 2.53, 2.53, 2.56], "Co": [2.17, 2.67]}, "guest_Voronoi_volume_A3": 12.0, "largest_move_of_the_host_A": 0.4, "guest_Bader_charge_e": -1.01}}], "at_the_interface": [{"form": "off its site, on the plane, with one Co site left empty 2.1 Å away", "such_places_per_nm2": 0.65, "r²SCAN": {"site_without_the_guest": {"neighbours": "4 Si at a mean 2.32 Å and 6 Co at a mean 2.74 Å", "Voronoi_volume_A3": 13.3}, "guest_off_that_site_A": 2.15, "guest_to_neighbours_A": {"Si": [2.12], "Co": [2.39], "O": [2.79, 3.01, 3.02, 3.3, 3.35, 3.4, 3.41]}, "guest_Voronoi_volume_A3": 19.0, "largest_move_of_the_host_A": 0.67, "guest_Bader_charge_e": -0.71, "segregation_energy_eV": -7.16}}, {"form": "off its site, on the plane, with one Co site (the roomiest) left empty 2.0 Å away", "such_places_per_nm2": 0.65, "r²SCAN": {"site_without_the_guest": {"neighbours": "1 O at a mean 2.23 Å, 4 Si at a mean 2.35 Å and 4 Co at a mean 2.75 Å", "Voronoi_volume_A3": 13.8}, "guest_off_that_site_A": 1.99, "guest_to_neighbours_A": {"Si": [2.19], "Co": [2.25], "O": [2.9, 2.98, 3.0, 3.03, 3.13, 3.49]}, "guest_Voronoi_volume_A3": 19.4, "largest_move_of_the_host_A": 0.81, "guest_Bader_charge_e": -0.68, "segregation_energy_eV": -7.15}}, {"form": "off its site, 0.2 Å from the plane, towards the SiO2, with one Co site left empty 2.1 Å away", "such_places_per_nm2": 0.65, "r²SCAN": {"site_without_the_guest": {"neighbours": "5 Si at a mean 2.37 Å and 3 Co at a mean 2.47 Å", "Voronoi_volume_A3": 13.2}, "guest_off_that_site_A": 2.13, "guest_to_neighbours_A": {"Si": [2.22, 2.66], "Co": [2.28], "O": [2.74, 2.82, 2.88, 3.03, 3.08, 3.12]}, "guest_Voronoi_volume_A3": 18.5, "largest_move_of_the_host_A": 0.43, "guest_Bader_charge_e": -0.7, "segregation_energy_eV": -6.74}}, {"form": "off its site, on the plane, with one Co site left empty 2.8 Å away", "such_places_per_nm2": 0.65, "r²SCAN": {"site_without_the_guest": {"neighbours": "1 O at a mean 2.20 Å, 4 Si at a mean 2.36 Å and 6 Co at a mean 2.77 Å", "Voronoi_volume_A3": 12.3}, "guest_off_that_site_A": 2.8, "guest_to_neighbours_A": {"Si": [2.21], "Co": [2.39, 2.43], "O": [2.89, 2.98, 2.99, 3.13, 3.13, 3.29, 3.52]}, "guest_Voronoi_volume_A3": 18.0, "largest_move_of_the_host_A": 0.54, "guest_Bader_charge_e": -0.63, "segregation_energy_eV": -6.66}}, {"form": "off its site, on the plane, with one Co site left empty 2.1 Å away", "such_places_per_nm2": 0.65, "r²SCAN": {"site_without_the_guest": {"neighbours": "5 Si at a mean 2.25 Å and 4 Co at a mean 2.66 Å", "Voronoi_volume_A3": 12.2}, "guest_off_that_site_A": 2.11, "guest_to_neighbours_A": {"Si": [2.2], "Co": [2.27], "O": [2.78, 2.97, 3.03, 3.17, 3.3]}, "guest_Voronoi_volume_A3": 19.9, "largest_move_of_the_host_A": 1.02, "guest_Bader_charge_e": -0.71, "segregation_energy_eV": -6.6}}, {"form": "off its site, 0.7 Å from the plane, towards the SiO2, with one Co site left empty 2.4 Å away", "such_places_per_nm2": 0.65, "r²SCAN": {"site_without_the_guest": {"neighbours": "1 O at a mean 2.20 Å, 6 Si at a mean 2.39 Å and 3 Co at a mean 2.67 Å", "Voronoi_volume_A3": 12.4}, "guest_off_that_site_A": 2.36, "guest_to_neighbours_A": {"Si": [2.1], "O": [2.86, 2.86, 3.01, 3.03, 3.07, 3.12, 3.39]}, "guest_Voronoi_volume_A3": 20.9, "largest_move_of_the_host_A": 1.05, "guest_Bader_charge_e": -0.75, "segregation_energy_eV": -6.4}}, {"form": "off its site, on the plane, with one Co site (the tightest) left empty 2.5 Å away", "such_places_per_nm2": 0.65, "r²SCAN": {"site_without_the_guest": {"neighbours": "7 Si at a mean 2.34 Å, 5 Co at a mean 2.67 Å and 2 O at a mean 3.33 Å", "Voronoi_volume_A3": 10.4}, "guest_off_that_site_A": 2.48, "guest_to_neighbours_A": {"Si": [2.28, 2.38], "Co": [2.29], "O": [2.69, 2.78, 2.95, 3.11]}, "guest_Voronoi_volume_A3": 17.8, "largest_move_of_the_host_A": 0.82, "guest_Bader_charge_e": -0.75, "segregation_energy_eV": -5.27}}], "lowest_form": {"segregation_energy_eV": {"r²SCAN": -7.16, "PBEsol": -6.67, "RPBE": -6.39}, "agreement": "The methods agree on the sign. In r²SCAN, PBEsol and RPBE the interface binds the guest. They span 0.77 eV, or 11% of the largest."}, "cohesion": {"method": "The cell is parted between its two materials by 13 Å of vacuum, with a dipole correction, and relaxed. The change in the work of separation is the guest's energy on the faces less that in its lowest form at the interface (Rice and Wang's measure), so a positive one strengthens it and a negative one embrittles it. This is ideal brittle parting, with no plasticity, and it matters only as far as the guest gathers there. r²SCAN relaxed 4 of the potential's forms on the faces. The two materials stay joined at the cell's second interface.", "lab_check": "This sort missed its lab check, of the sign of a guest's effect on adhesion. With the guest in the lowest form that counted on either face, r²SCAN (in some cases r²SCAN+rVV10) had the right sign in 12 of 13 cases where it lowers a measured adhesion, and in 6 of 11 where it raises one (3 of 11 before we found values on oxides' faces unsound, and stopped counting them). With the guest kept on the wire's face those were 9 of 13 and 9 of 11. Most of the measurements are loose, and a bare face can be far more reactive than a real one.", "doubts": ["The bare oxygen-rich face is far more reactive than a real one, and the lowest way of pairing its oxygens wasn't searched for.", "Some of these results are doubtful; see the notes after them."], "with_the_guest_on_the_face_of_the_wire": {"form": "0.3 Å beyond the outermost plane of the face of CoSi, with one Co site left empty 2.3 Å away", "r²SCAN": {"site_without_the_guest": {"neighbours": "5 Co at a mean 2.53 Å and 5 Si at a mean 2.76 Å"}, "guest_off_that_site_A": 2.29, "guest_to_neighbours_A": {"Si": [2.22], "Co": [2.6, 3.24]}, "largest_move_of_the_host_A": 1.22, "guest_Bader_charge_e": -0.72, "change_in_work_function_eV": 0.08, "segregation_energy_eV": -8.33}, "change_in_work_of_separation_eV_per_guest": {"r²SCAN": -1.17, "PBEsol": -0.99, "RPBE": -1.31}, "at_this_coverage": {"r²SCAN": {"J_m2": -0.12, "percent_of_the_clean_work": -2.5}}, "agreement": "The methods agree on the sign. In r²SCAN, PBEsol and RPBE it lowers the work of this parting, which may not be the easiest. They span 0.32 eV, or 24% of the largest."}, "with_the_guest_on_the_face_of_the_other_material": "No value is given. That parting may be the easier one.", "notes_on_the_results": {"doubts": ["Relaxed again without the guest, the host of the form on the CoSi ends in another form, 0.12 eV below the clean parted cell in r²SCAN. The guest's energies there count from that host. If it takes that form only once the guest has gone, they're too high by as much.", "A form that counts on the faces moves three or more of the host's atoms by over 0.6 Å in this narrow cell, so its energy may depend on the coverage. ", "In r²SCAN, PBEsol and RPBE, on the faces, the cell without the guest is magnetic, and the guest can change its moments.", "The clean CoSi parts more easily within itself, so this isn't where the joint would break, and its own atoms may also gain by staying on the other face.", "So its faces are metastable, and the value of a guest that disturbs them is unsure by up to about 1.7 eV."]}}, "structure": {"about": "The lowest form at the interface, relaxed in r²SCAN, in Å, from the guest outwards. The interface is normal to z.", "cell": [[8.764, 0.0, 0.0], [-4.382, 17.529, 0.0], [0.449, 0.479, 22.386]], "atoms": "Cl 0.00 0.00 0.00; Si -0.01 0.94 -1.89; Co 0.34 -1.61 -1.73; Si -1.70 -2.13 -0.59; O -1.42 -2.17 1.03; O -0.87 -0.34 2.87; O 1.99 2.11 0.84; Si -2.02 -1.22 2.19; O 1.64 0.24 2.85; O -1.84 2.74 0.57; Co 2.97 -0.72 -1.39; Si 2.64 1.02 1.86; O 3.29 -0.11 0.86; O -3.05 -0.17 1.52; Si 1.96 -2.77 -0.74; O 1.71 -2.96 0.88; Si 2.24 2.71 -0.69; Si 1.74 -0.27 -3.22; Co 0.46 3.08 -1.98; Si 0.45 -0.35 3.76; Si -2.44 2.82 -0.98; Si -3.96 -0.19 0.16; Co -1.72 1.97 -2.99; Co -0.46 -0.21 -3.94; Si -2.55 -0.20 -3.05; Co -3.59 -1.51 -1.59; Si -0.45 -3.86 -1.70; Co -1.72 -2.48 -3.12; Co 2.62 1.87 -2.95; Co -3.97 1.06 -1.70; Si 0.43 2.09 -4.03; Si -2.18 3.57 1.93; Si 0.39 -2.40 -3.95; Co 2.54 -2.40 -3.17; O 0.73 -1.86 4.31; O -2.53 2.55 3.14; O -2.72 -2.14 3.30; Co -2.76 -3.91 -1.19; O 3.73 1.81 2.74; Si 2.53 -3.84 1.97; O 0.18 0.58 5.03; O -0.95 4.51 2.42; Si -0.58 5.04 -1.64; O 3.57 -2.89 2.74; O 0.22 3.15 4.32; Co 1.77 5.11 -0.97; Co 3.73 -3.81 -1.63; Si 1.92 4.20 -3.14; Co 1.73 0.68 -5.27; Co 3.97 -0.27 -3.95; O 1.60 -4.61 3.02; Si -1.79 -1.56 -5.29; Si 1.84 -4.56 -3.16; Si 0.15 4.59 3.62; Co -0.52 4.16 -4.09; Si -3.97 2.00 -3.82; Si -2.64 4.14 -3.21; Si -3.91 2.10 3.86; O -3.58 0.73 4.65; O -3.55 4.43 1.66; Co -2.68 0.68 -5.25; Si 0.12 2.11 5.55; Co -4.59 3.44 -1.55; O 1.62 4.93 3.01; O 3.28 -5.01 1.13; Si 2.59 -1.57 -5.32; Co -2.89 5.26 -1.33; Si -0.42 0.61 -6.13; Si 0.22 -2.89 5.46; Co -0.52 -4.65 -4.06; O 3.00 5.41 0.82; Si -1.67 -5.93 -1.02; Co 0.46 -5.91 -1.99; Si -2.66 -4.68 -3.23; Si -1.79 2.80 -5.33; O -0.76 -5.71 2.64; Co 0.44 -1.52 -6.21; Si -4.34 4.74 0.24; Si 2.57 -5.84 -1.14; O -0.17 -4.33 4.85; Si 4.77 -2.48 -3.71; Si 0.38 -5.36 3.72; Si 2.59 2.80 -5.34; Si 4.68 -2.72 3.91; O -1.13 -2.35 6.16; O 4.13 -1.68 5.02; Co 1.72 -3.73 -5.33; Si 4.72 -4.93 0.30; O -1.28 2.28 6.34; Si 2.36 6.08 2.17; Co 0.46 2.87 -6.25; Si -2.02 -6.37 1.93; Co -2.71 -3.69 -5.29; O 1.42 2.33 6.47; O -1.64 -6.89 0.41; O 3.28 0.38 6.40; Si -0.41 -3.77 -6.17; Si 3.97 0.61 -6.09; O -4.42 3.27 4.85; Co -1.70 6.38 -3.22; Si 4.58 -0.30 5.74; O 1.42 -3.05 6.54; Co 3.93 -4.71 -4.08; O -0.20 5.74 4.70; O 1.25 7.13 1.65; Co -3.91 -1.53 -6.18; Co 0.43 7.22 -1.88; O -3.03 -0.61 6.83; Si 0.42 6.34 -4.04; Co -4.81 4.09 -4.11; Co 1.75 5.03 -5.34; Co 2.67 6.33 -3.21; Si -1.79 7.31 -0.97; O -1.08 7.53 0.74; Si 1.76 -0.21 -7.51; Si 0.61 7.70 0.27; Co -1.77 -6.88 -3.12; Si -1.86 -1.59 7.38; Si 2.45 1.42 7.31; Co -2.67 5.06 -5.38; O 5.63 -5.24 1.65; Co -1.72 1.93 -7.46; Co -3.90 2.87 -6.24; Co 4.82 -6.03 -1.80; Si 0.39 -6.81 -4.06; O 5.02 -4.15 4.55; Si -2.61 -0.21 -7.53; Si -0.39 5.00 -6.22; Co 2.65 -6.84 -3.22; Co -1.75 -2.46 -7.44; O 0.89 -6.74 4.40; O -3.50 5.74 4.53; Co 2.69 1.93 -7.46; Co 1.77 -7.96 -1.03; O -0.74 -0.76 8.17; Si 3.95 -3.78 -6.18; Si -1.80 -5.98 -5.39; Co 2.67 -2.47 -7.48; O 1.45 -8.16 0.85; Si -4.04 4.65 5.61; Si -0.36 -8.13 -1.83; Si -1.86 3.36 7.41; Co -0.50 -0.24 -8.36; Si -3.95 6.33 -3.97; Si 2.57 -5.96 -5.41; O -2.84 4.40 6.66; O 1.61 0.50 8.33; Co -3.88 7.31 -1.93; O -2.69 7.58 2.85; O 3.21 -4.99 6.23; Si 0.39 2.00 -8.39; Co 0.43 -5.92 -6.27; Si 2.49 -4.01 7.28; Si 0.38 -2.43 -8.39; Si 1.77 4.18 -7.61; Si 4.58 -5.39 5.48; Si -3.90 7.11 3.81; Si -1.98 8.56 1.79; Si 0.16 7.11 5.50; O -0.57 4.13 7.97; O 3.46 2.50 7.96; Si -2.59 4.17 -7.60; Si 1.75 -4.59 -7.63; O -2.59 -2.68 8.35; Si 0.40 -0.18 9.13; O -5.27 6.86 2.97; Co 3.91 -0.24 -8.31; Si -1.78 7.20 -5.43; Si 3.91 -8.15 -1.72; O 4.33 -6.71 4.59; O 3.57 -8.11 2.52; Si -2.62 -4.60 -7.58; Si 4.79 -6.83 -4.01; Si 1.76 8.53 -3.23; Si -4.80 5.00 -6.22; O 3.58 -3.10 8.05; O -2.74 2.62 8.55; O 0.57 8.26 4.44; Co -0.45 8.49 -4.08; Co -0.45 4.15 -8.48; Si -3.96 1.98 -8.36; Si -2.59 8.58 -3.23; Si -6.01 7.32 -1.23; Co -0.48 -4.61 -8.38; Si -3.99 -2.38 -8.37; Si 0.44 -7.80 5.53; Co 0.47 7.23 -6.29; O -0.94 -7.29 6.19; O 1.43 6.95 6.48; O -0.90 -5.42 8.05; Co 1.73 0.66 -9.58; O -5.33 5.26 6.35; O 1.70 -4.95 8.33; Co 4.83 -5.89 -6.28; O -1.17 7.52 6.31; Co 1.73 -8.12 -5.39; Si -1.83 -6.48 7.26; Si 4.74 -7.91 3.61; Si 2.52 6.15 7.36; Co -1.69 6.30 -7.54; Co -2.62 0.67 -9.61; O 1.78 5.21 8.41; Si -1.77 -1.63 -9.84; O 6.13 -7.56 2.83; O -0.31 0.87 10.13; O 1.09 -1.40 10.02; Si 0.51 4.49 9.12; Si 2.61 -1.49 -9.73; Co 6.07 -8.25 -0.93; Si -0.42 -8.18 -6.23; Co -1.72 -6.84 -7.53; Co -3.91 7.21 -6.32; O 5.76 -5.65 6.54; Si 0.27 -5.08 9.07; Si -1.76 2.79 -9.89; Si 2.60 2.72 -9.73; Si -4.24 2.61 9.17; Co 3.88 -4.67 -8.50; O -0.05 -3.65 9.79; O 1.62 -7.92 6.63; Co 0.45 -1.40 -10.37; O -4.21 8.27 4.88; Co 2.68 -6.83 -7.54; O 1.05 3.26 9.98; Co -4.85 4.16 -8.42; Co -4.85 8.48 -4.10; Co 1.82 -3.66 -9.80; Si 0.44 6.39 -8.48; Co -2.76 -3.74 -9.63; Si -0.43 0.73 -10.66; Si 4.78 -2.90 9.12; Si 0.38 -6.79 -8.42; Si -6.16 7.17 -5.42; Co 0.45 2.90 -10.56; Si 3.97 -8.17 -6.23; O 4.27 1.31 10.08; Co 1.79 5.02 -9.79; Co -2.61 5.04 -9.65; Co -3.95 -1.42 -10.44; Si 0.83 -2.83 10.91; O 4.47 -1.76 10.25; Si -4.00 6.36 -8.49; Si -1.79 8.56 7.39; Co 6.10 -8.12 -5.37; Co -3.94 2.90 -10.40; O -0.31 5.54 10.07; Co -6.10 6.30 -7.56; Si -1.77 -5.89 -9.81; Si 1.77 8.56 -7.62; O -4.43 3.98 10.05; Si -4.75 0.72 -10.66; Si -2.61 8.55 -7.64; O -2.71 7.75 8.46; Si 2.61 -5.97 -9.85; Si 4.80 -6.77 -8.46; Si -0.39 5.17 -10.72; Co 0.47 -5.74 -10.45; Si 3.91 -3.50 -10.76; O 0.43 -6.21 10.23; Co -0.46 8.51 -8.44; O 4.75 -4.10 10.27; O -5.27 7.21 8.14; O 3.79 -8.18 8.10; Si -1.76 7.18 -9.92; Si -4.13 7.59 9.19; Co 1.71 -8.11 -9.72; O 0.99 8.07 9.89; O -3.94 6.44 10.38; O 6.32 -7.53 8.31; Co -2.57 -8.03 -9.72; Co -4.86 8.50 -8.46; Co 0.44 7.39 -10.61; Si -5.07 4.69 -11.11; Si 5.05 -8.11 9.12; O 4.62 -6.95 10.26; Co 4.86 -5.95 -10.79; Co -3.95 7.32 -10.61; Si -0.41 -7.92 -10.98; Si -6.19 7.18 -9.81; Si 3.89 -8.08 -10.58; O -4.40 8.88 10.17"}, "notes_on_the_results": {"doubts": ["r²SCAN gives CoSi moments here that are probably that functional's error, and which have moved its values at such interfaces by up to about 30%. So the other methods are the better guide.", "In r²SCAN, PBEsol and RPBE, at the interface, the cell without the guest is magnetic, which may be an artefact."]}, "run_times": ["relaxations with the learned potential PET-MAD, which propose the guest's sites, 3 runs (128 to 281 atoms): 131 to 2,337 s each on 16 vCPUs (AMD EPYC, Intel Xeon).", "r²SCAN relaxation, 3 runs (128 atoms): 108 to 230 s each on 8 vCPUs (AMD EPYC, Intel Xeon).", "r²SCAN single point, with a search for lower electronic states, in the DFT code, 26 runs (128 to 281 atoms): 32 to 1,225 s each on one H200.", "r²SCAN single point, with a search for lower electronic states, in the DFT code (128 atoms): 765 s on 16 vCPUs (AMD EPYC).", "PBEsol stresses of the perfect crystal, for its lattice, in the DFT code (8 atoms): 11 s on 16 vCPUs (AMD EPYC).", "PBEsol single point, with a search for lower electronic states, in the DFT code (128 atoms): 357 s on 16 vCPUs (AMD EPYC).", "PBEsol single point, with a search for lower electronic states, in the DFT code, 6 runs (128 to 281 atoms): 22 to 108 s each on one H200.", "RPBE stresses of the perfect crystal, for its lattice, in the DFT code (8 atoms): 11 s on 16 vCPUs (AMD EPYC).", "RPBE single point, with a search for lower electronic states, in the DFT code (128 atoms): 342 s on 16 vCPUs (AMD EPYC).", "RPBE single point, with a search for lower electronic states, in the DFT code (128 atoms): 27 s on one H100.", "r²SCAN relaxation, 20 runs (281 atoms): 24 to 253 s each on one H200.", "r²SCAN relaxation, 14 runs (281 atoms): 492 to 2,841 s each on 16 vCPUs (AMD EPYC, Intel Xeon).", "r²SCAN relaxation, in which at least one calculation stopped for want of memory: 3,009 s on 16 vCPUs (AMD EPYC).", "PBEsol single point, with a search for lower electronic states, in the DFT code (281 atoms): 80 s on one H100.", "RPBE single point, with a search for lower electronic states, in the DFT code, 6 runs (281 atoms): 36 to 150 s each on one H200.", "r²SCAN single point, with a search for lower electronic states, in the DFT code, 3 runs (128 to 432 atoms): 53 to 236 s each on one H100.", "r²SCAN relaxation (432 atoms): 19 s on one H100."]}